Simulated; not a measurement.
{"series": "The ions of MoF4Clₙ, in the gas", "what_changes": "the number of Cl ligands, n", "about": "These values are gathered from the members' own records, and the series may have further members that aren't given here. A pair of members is compared in the methods that have both. The methods disagree on it if two put it in opposite orders, each by more than any stated margin, and it's otherwise too close to tell if one is within that margin. Signs are counted likewise. A percentage is null where the mean size is within the margin. Agreement between methods doesn't show that they're right.", "quantities": [{"quantity": "the vertical ionisation energy, in eV", "methods_and_checks": ["Single points in PySCF, in a triple-zeta basis with diffuse functions (quadruple zeta for CCSD(T)), on ωB97X-D3(BJ) structures, with a shared spin–orbit shift and, unless the value is vertical, zero-point energy. A member may never have been made. The check that follows covers only the members that are marked as within it. On 24 measured vertical ionisation energies of transition metals' compounds (d⁰ and d¹⁰ halides and oxides, metallocenes and two carbonyls), ωB97M-V is off by a mean of 0.22 eV (2.3%), which passes the limit of 5% that was set beforehand, as do its trends."], "members": [{"member": "MoF4", "note": "CCSD(T) is unsure, since its triples move it by 0.65 eV for this value.", "ωB97M-V": 10.12, "PBE0-D3(BJ)": 10.06, "r²SCAN-D4": 9.62, "B2GP-PLYP-D3(BJ)": 9.91, "CCSD(T)": 10.01}, {"member": "MoF4Cl", "note": "CCSD(T) is unsure, since its triples move it by 0.79 eV for this value.", "ωB97M-V": 10.3, "PBE0-D3(BJ)": 10.09, "r²SCAN-D4": 9.58, "B2GP-PLYP-D3(BJ)": 9.81, "CCSD(T)": 10.02}, {"member": "MoF4Cl2", "ωB97M-V": 12.4, "PBE0-D3(BJ)": 12.32, "r²SCAN-D4": 11.99, "B2GP-PLYP-D3(BJ)": 12.26, "CCSD(T)": 12.33}], "agreement": {"margin": 0.05, "all methods": {"on_each_member's_sign": {"agree": 3, "disagree": 0}, "on_each_pair's_order": {"agree": 2, "disagree": 1}}, "PBE0-D3(BJ) against ωB97M-V": {"on_each_member's_sign": {"agree": 3, "disagree": 0}, "on_each_pair's_order": {"agree": 2, "disagree": 0, "too_close_to_tell": 1}, "mean_difference": -0.117, "mean_absolute_difference_as_percent_of_the_mean_size": 1.1, "mean_absolute_difference_in_changes_between_members_as_percent_of_their_mean_size": 6.6}, "r²SCAN-D4 against ωB97M-V": {"on_each_member's_sign": {"agree": 3, "disagree": 0}, "on_each_pair's_order": {"agree": 2, "disagree": 0, "too_close_to_tell": 1}, "mean_difference": -0.543, "mean_absolute_difference_as_percent_of_the_mean_size": 5.0, "mean_absolute_difference_in_changes_between_members_as_percent_of_their_mean_size": 13.6}, "B2GP-PLYP-D3(BJ) against ωB97M-V": {"on_each_member's_sign": {"agree": 3, "disagree": 0}, "on_each_pair's_order": {"agree": 2, "disagree": 1}, "mean_difference": -0.28, "mean_absolute_difference_as_percent_of_the_mean_size": 2.6, "mean_absolute_difference_in_changes_between_members_as_percent_of_their_mean_size": 15.4}, "CCSD(T) against ωB97M-V": {"on_each_member's_sign": {"agree": 3, "disagree": 0}, "on_each_pair's_order": {"agree": 2, "disagree": 0, "too_close_to_tell": 1}, "mean_difference": -0.153, "mean_absolute_difference_as_percent_of_the_mean_size": 1.4, "mean_absolute_difference_in_changes_between_members_as_percent_of_their_mean_size": 9.2}}}, {"quantity": "the adiabatic ionisation energy, in eV", "methods_and_checks": ["Single points in PySCF, in a triple-zeta basis with diffuse functions (quadruple zeta for CCSD(T)), on ωB97X-D3(BJ) structures, with a shared spin–orbit shift and, unless the value is vertical, zero-point energy. A member may never have been made. Each ion has the lowest form that any start reached. Other isomers weren't searched for, and may lie lower. The check that follows covers only the members that are marked as within it. On 23 measured adiabatic ionisation energies of transition metals' compounds (small oxides, carbonyls, Cp compounds and three monofluorides), ωB97M-V is off by a mean of 0.22 eV (2.9%), which passes the limit of 5% that was set beforehand, as do its trends."], "members": [{"member": "MoF4", "ωB97M-V": 9.56, "PBE0-D3(BJ)": 9.48, "r²SCAN-D4": 9.19, "B2GP-PLYP-D3(BJ)": 9.46, "CCSD(T)": 9.53}, {"member": "MoF4Cl", "ωB97M-V": 9.94, "PBE0-D3(BJ)": 9.76, "r²SCAN-D4": 9.38, "B2GP-PLYP-D3(BJ)": 9.62, "CCSD(T)": 9.77}, {"member": "MoF4Cl2", "ωB97M-V": 10.95, "PBE0-D3(BJ)": 11.01, "r²SCAN-D4": 11.07, "B2GP-PLYP-D3(BJ)": 10.99, "CCSD(T)": 11.0}], "agreement": {"margin": 0.05, "all methods": {"on_each_member's_sign": {"agree": 3, "disagree": 0}, "on_each_pair's_order": {"agree": 3, "disagree": 0}}, "PBE0-D3(BJ) against ωB97M-V": {"on_each_member's_sign": {"agree": 3, "disagree": 0}, "on_each_pair's_order": {"agree": 3, "disagree": 0}, "mean_difference": -0.0667, "mean_absolute_difference_as_percent_of_the_mean_size": 1.1, "mean_absolute_difference_in_changes_between_members_as_percent_of_their_mean_size": 17.3}, "r²SCAN-D4 against ωB97M-V": {"on_each_member's_sign": {"agree": 3, "disagree": 0}, "on_each_pair's_order": {"agree": 3, "disagree": 0}, "mean_difference": -0.27, "mean_absolute_difference_as_percent_of_the_mean_size": 3.4, "mean_absolute_difference_in_changes_between_members_as_percent_of_their_mean_size": 48.9}, "B2GP-PLYP-D3(BJ) against ωB97M-V": {"on_each_member's_sign": {"agree": 3, "disagree": 0}, "on_each_pair's_order": {"agree": 3, "disagree": 0}, "mean_difference": -0.127, "mean_absolute_difference_as_percent_of_the_mean_size": 1.5, "mean_absolute_difference_in_changes_between_members_as_percent_of_their_mean_size": 25.9}, "CCSD(T) against ωB97M-V": {"on_each_member's_sign": {"agree": 3, "disagree": 0}, "on_each_pair's_order": {"agree": 3, "disagree": 0}, "mean_difference": -0.05, "mean_absolute_difference_as_percent_of_the_mean_size": 0.8, "mean_absolute_difference_in_changes_between_members_as_percent_of_their_mean_size": 15.8}}}, {"quantity": "the adiabatic electron affinity, in eV", "methods_and_checks": ["Single points in PySCF, in a triple-zeta basis with diffuse functions (quadruple zeta for CCSD(T)), on ωB97X-D3(BJ) structures, with a shared spin–orbit shift and, unless the value is vertical, zero-point energy. A member may never have been made. Each ion has the lowest form that any start reached. Other isomers weren't searched for, and may lie lower. The check that follows covers only the members that are marked as within it. On 36 measured adiabatic electron affinities of transition metals' compounds (mostly oxides and carbonyls, with only two halides), ωB97M-V is off by a mean of 0.20 eV (9.8%), which passes the limit of 12% that was set beforehand, as do its trends."], "members": [{"member": "MoF4", "ωB97M-V": 2.45, "PBE0-D3(BJ)": 2.32, "r²SCAN-D4": 2.22, "B2GP-PLYP-D3(BJ)": 2.4, "CCSD(T)": 2.54}, {"member": "MoF4Cl", "ωB97M-V": 3.7, "PBE0-D3(BJ)": 3.5, "r²SCAN-D4": 3.23, "B2GP-PLYP-D3(BJ)": 3.53, "CCSD(T)": 3.66}, {"member": "MoF4Cl2", "note": "CCSD(T) is unsure, since its triples move it by 0.63 eV for this value.", "ωB97M-V": 4.8, "PBE0-D3(BJ)": 4.47, "r²SCAN-D4": 4.08, "B2GP-PLYP-D3(BJ)": 4.36, "CCSD(T)": 4.59}], "agreement": {"margin": 0.05, "all methods": {"on_each_member's_sign": {"agree": 3, "disagree": 0}, "on_each_pair's_order": {"agree": 3, "disagree": 0}}, "PBE0-D3(BJ) against ωB97M-V": {"on_each_member's_sign": {"agree": 3, "disagree": 0}, "on_each_pair's_order": {"agree": 3, "disagree": 0}, "mean_difference": -0.22, "mean_absolute_difference_as_percent_of_the_mean_size": 6.0, "mean_absolute_difference_in_changes_between_members_as_percent_of_their_mean_size": 8.5}, "r²SCAN-D4 against ωB97M-V": {"on_each_member's_sign": {"agree": 3, "disagree": 0}, "on_each_pair's_order": {"agree": 3, "disagree": 0}, "mean_difference": -0.473, "mean_absolute_difference_as_percent_of_the_mean_size": 13.0, "mean_absolute_difference_in_changes_between_members_as_percent_of_their_mean_size": 20.9}, "B2GP-PLYP-D3(BJ) against ωB97M-V": {"on_each_member's_sign": {"agree": 3, "disagree": 0}, "on_each_pair's_order": {"agree": 3, "disagree": 0}, "mean_difference": -0.22, "mean_absolute_difference_as_percent_of_the_mean_size": 6.0, "mean_absolute_difference_in_changes_between_members_as_percent_of_their_mean_size": 16.6}, "CCSD(T) against ωB97M-V": {"on_each_member's_sign": {"agree": 3, "disagree": 0}, "on_each_pair's_order": {"agree": 3, "disagree": 0}, "mean_difference": -0.0533, "mean_absolute_difference_as_percent_of_the_mean_size": 3.1, "mean_absolute_difference_in_changes_between_members_as_percent_of_their_mean_size": 12.8}}}, {"quantity": "the peak of the total cross section for ionisation by electrons, in Å²", "methods_and_checks": ["The binary-encounter-Bethe (BEB) model, on PySCF's Hartree–Fock orbitals with its threshold moved to DFT's ionisation energy, or on G₀W₀'s levels from ωB97X-D3(BJ). Both have core potentials beyond Ne. On 1 measured peak cross section of a transition metal's compound, BEB on Hartree–Fock's levels is off by 0.30 Å² (2.0%), but that is too few to judge."], "members": [{"member": "MoF4", "BEB on Hartree–Fock's levels": 7.47, "BEB on G₀W₀'s levels": 9.13}, {"member": "MoF4Cl", "BEB on Hartree–Fock's levels": 9.59, "BEB on G₀W₀'s levels": 11.8}, {"member": "MoF4Cl2", "BEB on Hartree–Fock's levels": 12.4, "BEB on G₀W₀'s levels": 15.0}], "agreement": {"BEB on G₀W₀'s levels against BEB on Hartree–Fock's levels": {"on_each_member's_sign": {"agree": 3, "disagree": 0}, "on_each_pair's_order": {"agree": 3, "disagree": 0}, "mean_difference": 2.16, "mean_absolute_difference_as_percent_of_the_mean_size": 22.0, "mean_absolute_difference_in_changes_between_members_as_percent_of_their_mean_size": 19.1}}}, {"quantity": "the mean static electronic polarisability, in Å³", "methods_and_checks": ["ωB97M-V without its VV10 term, in PySCF, with all electrons in x2c-TZVPPall and diffuse functions. The polarisability is the electronic part alone, from the dipole in small static fields. The check that follows covers only the members that are marked as within it. On 16 measured polarisabilities (of hydrides, halides, three metallocenes and OsO4), ωB97M-V is off by a mean of 0.31 Å³ (3.6%), which passes the limit of 6% that was set beforehand, as do its trends."], "members": [{"member": "MoF4", "ωB97M-V": 5.59}, {"member": "MoF4Cl", "ωB97M-V": 8.5}, {"member": "MoF4Cl2", "ωB97M-V": 12.5}]}]}